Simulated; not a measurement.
{"formula": "NaTl3Cu4Te2O12", "space_group": "C2/m", "property": "Bader charges", "method": {"name": "r²SCAN+U (U = 3 eV on Cu), with Bader's analysis of the density", "program": "our DFT code", "known_error": "In our tests on over 100 crystals, our DFT code's and VASP's mean charges of an element differed by 0.01 e in the median, and by about 0.3 e at most, in perchlorates, where our DFT code's match a calculation with all the electrons."}, "notes": ["Sites are numbered by element in the order of the structure's list, and are given only where an element's atoms differ by 0.05 e or more.", "A Bader charge is not an oxidation state: in a salt it's usually smaller, and in an alloy it also counts how the atoms share the space.", "Our own script averages the atoms' charges, and gives any maximum of the density on a bond between two like atoms of a non-metal or metalloid to those atoms.", "The values leave out spin–orbit coupling.", "The remaining notes are on the crystal's structure and ground state.", "In our tests on ten oxides and oxychlorides of divalent Cu, the gap in r²SCAN with a U missed measured ones by 0.4 eV on average, and was from 1.0 too narrow to 0.4 too wide.", "r²SCAN+U can choose the wrong magnetic order, or give one to a crystal that really has none.", "Where Cu is beyond divalent, the gap and the moments can be false: r²SCAN with a U gave both to LaCuO₃, whose films are paramagnetic metals (Wang et al., arXiv:2504.07369, 2025)."], "values": {"mean_charges_e": {"Na": 0.89, "Tl": 0.77, "Cu": 1.19, "Te": 3.34, "O": -1.22}, "charges_of_unlike_sites_e": {"O1": -1.27, "O2": -1.17, "O3": -1.23, "O4": -1.2}, "mean_basin_volumes_Å3": {"Na": 8.4, "Tl": 27.8, "Cu": 9.8, "Te": 8.6, "O": 13.3}}, "structure": {"cell": {"a": 12.986, "b": 9.369, "c": 5.233, "beta": 104.46}, "sites": [["Na", "2a", 0, 0, 0], ["Tl", "2b", 0, 0.5, 0], ["Tl", "4h", 0, 0.2509, 0.5], ["Cu", "8j", 0.2366, 0.1641, 0.2582], ["Te", "4i", 0.2135, 0, 0.7631], ["O", "4i", 0.1136, 0, 0.4332], ["O", "4i", 0.3051, 0, 0.1297], ["O", "8j", 0.1415, 0.1507, 0.9035], ["O", "8j", 0.1972, 0.3568, 0.353]], "relaxed_in": "r²SCAN+U (U = 3 eV on Cu)", "starting_structure": "a calculated one from the Materials Project"}, "ground_state": {"method": "r²SCAN+U", "program": "our DFT code", "energy_above_hull_meV_per_atom": 0, "magnetic_order": "antiferromagnetic"}, "run_times": {"this_property": ["Our DFT code, r²SCAN+U single point with Bader charges (44 atoms, 72 k-points, spin-polarised): 77 s on 16 vCPUs (AMD EPYC)."]}}